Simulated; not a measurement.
{"formula": "AcHgIO6", "space_group": "P312", "property": "electric field gradients and quadrupole couplings", "method": {"name": "r²SCAN", "program": "dft", "known_error": "These runs use's own PAW data, which differ from the ground state's."}, "notes": ["The gradients are for atoms at rest. Vzz is the tensor's principal value of largest size. A coupling is the size of eQVzz/h, for the isotope's tabulated quadrupole moment Q (Stone, IAEA, INDC(NDS)-0833, 2021).", "Spin–orbit coupling is left out, which can move the gradients at and beside Hg and I. In our tests it moved some heavy elements' by next to nothing, and Bi's in Bi₂Se₃ by over half.", "We haven't compared a gradient at Hg and Ac with measurement, so the known error doesn't cover it.", "The remaining notes are on the crystal's structure and ground state.", "The gap in r²SCAN is typically 20 to 30% too narrow, by our tests."], "structure": {"cell": {"a": 5.644, "c": 5.122}, "sites": [["Hg", "1a", 0, 0, 0], ["Ac", "1d", "1/3", "2/3", 0.5], ["I", "1e", "2/3", "1/3", 0], ["O", "6l", 0.3943, 0.0591, 0.7873]], "relaxed_in": "r²SCAN", "starting_structure": "a calculated one from the Alexandria database"}, "values": {"sites": {"Hg": {"Vzz_1e21_V_per_m2": 18.7, "asymmetry": 0.0, "Vzz_axis": "along c", "isotope": "201Hg", "quadrupole_coupling_size_MHz": 175, "highest_NQR_line_MHz": 87.5}, "Ac": {"Vzz_1e21_V_per_m2": -11.1, "asymmetry": 0.0}, "I": {"Vzz_1e21_V_per_m2": 0.29, "asymmetry": 0.0, "isotope": "127I", "quadrupole_coupling_size_MHz": 4.8, "highest_NQR_line_MHz": 1.44}, "O": {"Vzz_1e21_V_per_m2": 13.7, "asymmetry": 0.47, "isotope": "17O", "quadrupole_coupling_size_MHz": 8.46, "highest_NQR_line_MHz": 2.44}}}, "ground_state": {"method": "r²SCAN", "program": "dft", "energy_above_hull_meV_per_atom": 0, "magnetic_order": "none"}, "run_times": {"this_property": ["r²SCAN single point with electric field gradients (9 atoms, 324 k-points): 11 s on 4 vCPUs (Intel Xeon)."]}}